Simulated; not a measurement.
{"formula": "Li2CdFeF6", "space_group": "P1", "property": "refractive index and optical absorption", "method": {"name": "r²SCAN+U by independent particles, moved to HSE06's gap, without excitons, local fields, phonons or spin–orbit coupling", "program": "dft", "known_error": "We have no test on magnets, and in our tests on 54 other crystals with direct gaps over 1.2 eV, it missed the refractive index measured below the gap by 3% on average."}, "notes": ["In a magnet one shift for all transitions is crude, and those within an ion's own shell, which colour many such crystals, are missing.", "The onsets share the error of HSE06's gap. In our tests on 44 magnetic insulators of 3d metals, HSE06 missed the measured gap, mostly an edge of absorption, by 0.7 eV on average, and was usually too wide.", "The remaining notes are on the crystal's structure and ground state.", "In our tests on five chlorides and bromides, the gap in r²SCAN with a U was up to 1.5 eV too narrow. We have tested no fluoride, whose gap may be several eV too narrow.", "r²SCAN+U can choose the wrong magnetic order, or give one to a crystal that really has none."], "caution": "The crystal's structure or ground state is in some doubt; see the notes after the results.", "values": {"refractive_index_at_long_wavelengths": 1.51, "electronic_permittivity": 2.3, "refractive_index_at_589_nm": 1.53, "birefringence_at_long_wavelengths": 0.009, "birefringence_at_589_nm": 0.01, "abbe_number": 61, "onset_of_direct_absorption_at_1_per_μm_eV": 5.74, "onset_above_band_gap_eV": 3.11, "onset_of_direct_absorption_at_10_per_μm_eV": 7.05, "direct_absorption_at_589_nm_per_μm": 0, "efficiency_of_an_ideal_solar_cell_0.5_μm_thick_by_direct_absorption_percent": 0.2}, "structure": {"cell": {"a": 5.226, "b": 5.264, "c": 5.559, "alpha": 62.1, "beta": 63.01, "gamma": 60.52}, "sites": [["Li", "1a", 0, 0, 0], ["Li", "1a", 0.4985, 0.5221, 0.4835], ["Cd", "1a", 0.7809, 0.7993, 0.6374], ["Fe", "1a", 0.2883, 0.3081, 0.1146], ["F", "1a", 0.1087, 0.3629, 0.826], ["F", "1a", 0.2074, 0.8929, 0.3007], ["F", "1a", 0.3462, 0.7262, 0.8064], ["F", "1a", 0.568, 0.2417, 0.3067], ["F", "1a", 0.7049, 0.1316, 0.8126], ["F", "1a", 0.8702, 0.6094, 0.3008]], "relaxed_in": "r²SCAN+U (U = 2.5 eV on Fe)", "starting_structure": "a calculated one from the Alexandria database"}, "ground_state": {"method": "r²SCAN+U", "program": "dft", "energy_above_hull_meV_per_atom": 43, "magnetic_order": "ferromagnetic", "kind_of_order_is_decided_in_this_method": false}, "notes_on_the_results": {"notes": ["Every transition is moved up by 0.65 eV, which makes the least direct gap 2.79 eV, as in HSE06. The band gap in HSE06 is 2.63 eV, and without a phonon or the flip of a spin nothing is absorbed between the two.", "The transition across r²SCAN+U's least direct gap, at Γ, is weak: its Kane energy 2|p|²/m is 0.01 eV, as a mean over polarisations. No transition at that point up to 3.0 eV higher has a mean Kane energy of 1 eV.", "Direct absorption that is under 1 per μm, but can still matter in a thick piece, begins at the least direct gap of 2.79 eV.", "Some polarisation reaches 1 per μm at 5.47 eV, and at 5.94 eV all of them do, a spread of 0.47 eV. The first polarisation lies at 51° from c and the last at 36° from a, 89° apart.", "Up to 10 eV, the mean ε₂, smoothed by 0.1 eV, has a peak of 1.4 at 9.0 eV.", "Sunlight (AM1.5G) offers 4.7 mA/cm² above the band gap of 2.63 eV, of which a film 500 nm thick on a mirror, with no reflection at its front, absorbs 0.1 by direct transitions. With only the radiative loss of a perfect absorber with that gap, a film's efficiency would be 0.2%.", "The remaining notes are on the crystal's structure and ground state.", "The magnetic order is undecided, since the lowest states are too close to rank with confidence.", "The gap depends on the order: in r²SCAN+U and on the same k-points, another state, with opposed spins and no net moment, has a gap that is 0.09 eV wider."]}, "run_times": {"this_property": ["HSE06 single point (10 atoms, 4×4×4 k-mesh, spin-polarised): 35 s on 16 vCPUs (Intel Xeon).", "r²SCAN+U single point with independent-particle optics (10 atoms, 392 k-points, 76 bands, k·p interpolation between the k-points, spin-polarised): 2.6 min on 16 vCPUs (Intel Xeon).", "r²SCAN+U single point with independent-particle optics (10 atoms, 392 k-points, 1 k-point for the optics, 20 empty bands, spin-polarised): 2.3 min on 16 vCPUs (Intel Xeon).", "Together these used 88 vCPU-minutes."]}}